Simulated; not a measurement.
{"what": "Modifying a surface, as before an etch: added HF, on bare α-Al₂O₃(0001)", "coverage": "4 HF molecules in the cell, which is 2.9 per nm², or 4/7 for each (1×1) cell of the unreconstructed face", "series": "The coverage changes, through 1, 4, 7, 10, 14 and 21 in the cell.", "method": "Plane-wave PAW DFT in our DFT code, with a smooth cutoff centred on 570 eV, a Γ-centred 2×2 mesh, a dipole correction, and Gaussian smearing of 0.02 eV, extrapolated to zero. Slabs and gases were relaxed in r²SCAN+rVV10. RPBE, rev-vdW-DF2 and HSE06 are single points on the r²SCAN+rVV10 structures and lattice, and of those only rev-vdW-DF2 has dispersion. The cell keeps the untreated lattice, so a modified layer can be strained. Energies have no zero-point, thermal or spin–orbit terms, and none is a barrier. Each slab's energy had a search for lower electronic states, spin-polarised ones included (a lighter one in HSE06). Each gas is the lowest of a few shapes, in each functional's own lowest spin, which needn't be the measured ground state.", "starting_surface": "Al₅₆O₈₄, over 137.0 Å². The slab was cut from the bulk crystal, with 4 Al–O₃–Al layers, of which the lowest is held. Its back is bare and relaxed.", "search": "Basin hopping with short anneals, on the learned potentials PET-MAD-XS and PET-MAD-S (1.6), which have no spin, tried 7,768 structures, with the added atoms on the surface, in its bonds and beneath it. The lowest structures at a lower coverage (repeated at other sites), at a neighbouring coverage (after a further search) and with other added elements were also tried here, first on a learned potential. The structure shown was missed by this coverage's own search, and found by a further search from a neighbouring coverage's lowest. The surface's own atoms could move, but none was added or lost. A structure didn't count if a molecule had come off (but for a hydride that hydrogen bonds hold), if two like added atoms had bonded, if one lay among the held atoms, or if it stood over 6 Å above the starting top. DFT calculated 21 of them and relaxed 20, with PET-MAD-S choosing the optimiser's steps. The lowest in this cell needn't be the real surface's form, nor one that it can reach.", "known_errors": "This surface's values haven't been checked against measurements. On elemental metals, r²SCAN+rVV10 overbound 14 measured adatoms by a mean 12% of their bonds (0.41 eV), and RPBE erred by 5%. Against nine measured enthalpies of reactions among main-group gases, the bare electronic energies were off by a mean 2% (0.16 eV) in r²SCAN+rVV10, 8% in RPBE, 5% in rev-vdW-DF2 and 2% in HSE06. Against four of tungsten's fluorides, which also lack spin–orbit coupling, r²SCAN+rVV10 overbound by a mean 7% (0.9 eV). Removal energies haven't been checked against measurements, and aren't etch rates. They can jump by several eV between coverages, with how well the hole heals. Of about 1,600 whose remaining atoms another calculation also reached, a fifth were over 10% lower with the rest in its lowest known form. RPBE's removal energies can be far below the others'. In one test each on Si, TiN and HfO₂, relaxing the slabs in RPBE at its own volume raised them by 1, 5 and 19% (up to 0.65 eV), which closed under a fifth of that difference. A second search, twice as hard and from another seed, ended over 0.05 eV a cell above or below the first in 3 of 78 plain overlayers, and in 33 of 76 rebuilt layers. Those 33 differed by a median 3% of the mean reaction energy (0.04 eV), and four by over 10%. On the same structures and one k-point, VASP differed from our DFT code by a mean 0.7% in both 173 reaction energies (0.01 eV) and 100 removal energies (0.03 eV). Lower structures can still have been missed. A rebuilt layer's shift of levels depends on the structure that its search ended in, which all the methods share. In 76 such layers a second search moved it by a mean 22% (0.24 eV) in r²SCAN+rVV10, and by up to 2 eV, with a change of sign. It moved 78 plain overlayers' shifts by a mean 4%, and seven of those by 0.05 to 0.5 eV.", "lowest_structure_in_r²SCAN+rVV10": "Back bonds broken in the cell: 8. Added atoms that lie beneath a neighbour, other than H on N, O or a halogen: 1. Atoms other than H, N, O, S and halogens that lie over 1.2 Å from the starting places that they best match: 1 Al (up to 5.6 Å). Still whole: 0 of the 4 HF. New bonds among the surface's own atoms: 7 Al–O.", "reaction_energies_eV (negative is downhill)": [{"reaction": "HF(g) → HF(surface, split or whole)", "mean_from_the_starting_surface": {"r²SCAN+rVV10": -2.79, "RPBE": -2.33, "rev-vdW-DF2": -2.59, "HSE06": -2.54}, "methods_on_its_sign": "they agree", "mean_from_1_to_4_in_the_cell": {"r²SCAN+rVV10": -2.91, "RPBE": -2.41, "rev-vdW-DF2": -2.69, "HSE06": -2.64}}], "taking_off_an_atom": {"about": "The energy to take one atom of the surface into the gas, alone or with ligands from within 5 Å. PET-MAD-S ranked up to 12 unlike atoms that have enough within that reach, mostly with only their own and the nearest others, and DFT relaxed what the easiest of those left behind. That had no further search, so each value is an upper bound on its reaction's energy in this cell. A lone atom was taken from a modified site. Bonds and moves are net changes, since a like atom can drop into the hole. Only these products were tried.", "from_this_surface": [{"leaves_as": "AlF₃(g)", "its_unpaired_electrons_in_r²SCAN+rVV10": 0, "energy_eV": {"r²SCAN+rVV10": 8.22, "RPBE": 5.32, "rev-vdW-DF2": 7.2, "HSE06": 7.13}, "methods_on_the_sign": "they agree", "bonds_cut": {"Al–O": 3, "Al–F": 7}, "net_bonds_gained_by_the_rest": {"Al–O": 1}, "its_ligands": "It had none of its 3 ligands, and took 3 from other atoms.", "atoms_tried": 2, "largest_move_of_the_rest_Å": 2.5}, {"leaves_as": "H₂O(g)", "its_unpaired_electrons_in_r²SCAN+rVV10": 0, "energy_eV": {"r²SCAN+rVV10": 3.39, "RPBE": 2.17, "rev-vdW-DF2": 2.99, "HSE06": 2.97}, "methods_on_the_sign": "they agree", "bonds_cut": {"Al–O": 2, "O–H": 1}, "its_ligands": "It had 1 of its 2 ligands, and took 1 from other atoms.", "atoms_tried": 9, "largest_move_of_the_rest_Å": 0.24}]}, "the_modified_layer": {"about": "All in r²SCAN+rVV10, as means over each group. For the surface's own atoms, two numbers are the values before and after the modification. Bonds are judged by distance. A back bond joins two of the starting surface's atoms, other than H and terminal groups, and counts as broken once it's 25% longer or another atom has gone into it. ICOHP (more negative for a stronger covalent bond, and not a bond energy) and the bond order ICOBI come from our DFT code's own, still provisional projection, and compare only between bonds of the same elements. Bader's charges are left out where their basins are in doubt. Löwdin's depend on the projection, and show only trends.", "added_atoms": [{"atoms": "2 F, bonded to 2 Al", "height_over_those_Å": 0.97, "Bader_charge_e": -0.91, "Löwdin_charge_e": -0.47, "F–Al": {"length_Å": 1.832, "range_Å": [1.78, 1.88], "ICOHP_eV": -4.99, "ICOBI": 0.35}}, {"atoms": "1 F, bonded to 3 Al, with at least one of those over 0.6 Å above it", "height_over_those_Å": 0.51, "Bader_charge_e": -0.93, "Löwdin_charge_e": -0.42, "F–Al": {"length_Å": 1.944, "range_Å": [1.85, 2.09], "ICOHP_eV": -3.76, "ICOBI": 0.27}}, {"atoms": "1 F, bonded to 1 Al", "height_over_those_Å": 1.63, "Bader_charge_e": -0.89, "Löwdin_charge_e": -0.55, "F–Al": {"length_Å": 1.655, "ICOHP_eV": -7.68, "ICOBI": 0.65}}, {"atoms": "4 H, bonded to 1 O", "height_over_those_Å": 0.54, "Bader_charge_e": 0.61, "Löwdin_charge_e": 0.43, "H–O": {"length_Å": 0.96, "ICOHP_eV": -9.29, "ICOBI": 0.8}}], "lowest_and_highest_added_atom_over_the_starting_top_Å": [-0.2, 2.57], "mean_distance_to_the_nearest_like_added_atom_Å": {"F": 2.86, "H": 3.8}, "the_surface's_atoms": [{"atoms": "6 Al, bonded to 1 F of the added atoms", "rise_Å": -0.04, "Bader_charge_e": [2.6, 2.6], "change_of_Löwdin_charge_e": 0.03, "back_bonds_an_atom": {"before": 6.0, "kept": 5.0, "broken": 1.0}, "kept_back_bonds": {"to": "O", "length_Å": [1.902, 1.887], "ICOHP_eV": [-4.73, -4.91], "ICOBI": [0.389, 0.409]}}, {"atoms": "1 Al, bonded to 2 F of the added atoms", "rise_Å": 0.56, "Bader_charge_e": [2.55, 2.6], "change_of_Löwdin_charge_e": 0.04, "back_bonds_an_atom": {"before": 3.0, "kept": 2.0, "broken": 1.0}, "kept_back_bonds": {"to": "O", "length_Å": [1.687, 1.723], "ICOHP_eV": [-6.94, -6.37], "ICOBI": [0.701, 0.614]}}, {"atoms": "1 O, bonded to 1 H of the added atoms", "rise_Å": 0.01, "Bader_charge_e": [-1.71, -1.49], "change_of_Löwdin_charge_e": 0.1, "back_bonds_an_atom": {"before": 3.0, "kept": 2.0, "broken": 1.0}, "kept_back_bonds": {"to": "Al", "length_Å": [1.843, 1.835], "ICOHP_eV": [-5.27, -5.46], "ICOBI": [0.425, 0.445]}}, {"atoms": "3 lifted O, bonded to 1 H of the added atoms", "rise_Å": 2.08, "Bader_charge_e": [-1.71, -1.47], "change_of_Löwdin_charge_e": 0.1, "back_bonds_an_atom": {"before": 3.0, "kept": 0.7, "broken": 2.3, "new": {"Al": 1.3}}, "kept_back_bonds": {"to": "Al", "length_Å": [1.687, 1.898], "ICOHP_eV": [-6.94, -4.87], "ICOBI": [0.701, 0.447]}}], "broken_back_bonds_in_the_cell": 8}, "levels_eV": {"about": "The edges are the highest filled and lowest empty levels on the mesh, from the vacuum over the top face. The whole slab's are often states of its untreated back, so the upper half's take only levels with a third or more of their weight above about the starting slab's middle, and can jump by 1 eV or more as a level crosses that share. They are a thin slab's, which may be surface states, and aren't the bulk's ionisation energy or electron affinity.", "edges": {"r²SCAN+rVV10": {"before": {"whole_slab": [-6.65, -1.29], "upper_half": [-6.65, -1.29]}, "after": {"whole_slab": [-6.46, -1.24], "upper_half": [-6.46, -1.24]}}, "HSE06": {"before": {"whole_slab": [-7.37, -1.19], "upper_half": [-7.37, -1.19]}, "after": {"whole_slab": [-7.28, -1.22], "upper_half": [-7.28, -1.22]}}}, "rise_of_the_vacuum_level_over_the_held_atoms'_potential": {"r²SCAN+rVV10": -0.03, "RPBE": 0.0, "rev-vdW-DF2": -0.06, "HSE06": 0.02}}, "other_structures": {"others_that_r²SCAN+rVV10_relaxed_to_within_0.01_to_0.2_eV_a_cell": 1, "some_with_other_sites_or_bonds (which needn't be the next lowest)": [{"r²SCAN+rVV10_energy_above_this_one_eV_a_cell": 0.35, "added_atoms": "4 H bonded to 1 O; 2 F bonded to 1 Al; 1 F bonded to 2 Al; 1 F bonded to 3 Al, with at least one of those over 0.6 Å above it. Broken bonds of the surface's own: 8. New ones: 7."}, {"r²SCAN+rVV10_energy_above_this_one_eV_a_cell": 1.57, "added_atoms": "4 F bonded to 1 Al; 4 H bonded to 1 O. Broken bonds of the surface's own: 0. New ones: 3."}, {"r²SCAN+rVV10_energy_above_this_one_eV_a_cell": 2.01, "added_atoms": "4 H bonded to 1 O; 3 F bonded to 1 Al; 1 F bonded to 3 Al, with at least one of those over 0.6 Å above it. Broken bonds of the surface's own: 2. New ones: 3."}]}, "structure": {"about": "Relaxed in r²SCAN+rVV10, in Cartesian Å, and without its 63 deepest atoms.", "cell": [[12.576, 0.0, 0.0], [-6.288, 10.891, 0.0], [0.0, 0.0, 26.0]], "added": ["H 2.02 3.12 11.33", "H 3.44 6.44 11.33", "H -0.11 5.99 11.33", "F -4.50 8.95 10.96", "H 4.33 10.09 8.91", "F -4.79 10.37 8.64", "F 2.29 9.25 8.57", "F 9.65 1.15 8.56"], "others": ["O 3.41 5.70 10.71", "O 0.53 6.33 10.70", "O 1.43 3.51 10.69", "Al 1.79 5.19 9.86", "Al -4.49 8.68 9.33", "Al 4.44 5.74 9.16", "Al -0.01 7.21 9.14", "Al 0.94 2.62 9.13", "Al 5.40 1.01 8.72", "Al 8.98 4.14 8.67", "O 5.98 5.13 8.66", "O -0.25 8.84 8.64", "O 6.98 0.40 8.64", "O 7.69 3.04 8.64", "O -0.33 1.56 8.64", "O 8.68 5.81 8.64", "O 5.20 9.79 8.64", "O 5.07 2.67 8.63", "O -2.00 3.56 8.62", "O 6.80 7.78 8.62", "O -2.98 8.24 8.61", "O -2.23 10.86 8.60", "O 4.21 7.34 8.58", "O 3.12 4.66 8.58", "O 1.59 6.62 8.57", "O -1.29 6.22 8.57", "O 0.67 4.30 8.57", "O 2.42 1.97 8.53", "Al -1.81 9.29 7.79", "Al 7.14 6.24 7.79", "Al 8.09 1.51 7.76", "Al 3.57 3.10 7.73", "Al -0.91 4.70 7.72", "Al 12.51 0.04 7.72", "Al 2.73 7.77 7.69", "Al 6.26 3.64 7.52", "Al 5.40 8.29 7.50", "Al -2.73 6.77 7.48", "Al 0.88 9.82 7.47", "Al 10.83 2.10 7.46", "Al 2.74 0.54 7.36", "Al 1.79 5.19 7.18", "O 7.47 4.75 6.52", "O -0.68 10.31 6.51", "O 9.21 2.53 6.50", "O 6.68 2.02 6.50", "O 8.37 0.10 6.50", "O 6.56 9.47 6.49", "O 4.69 4.08 6.48", "O 1.31 8.25 6.48", "O 11.18 0.52 6.48", "O -2.32 5.14 6.48", "O 1.12 0.93 6.48", "O -0.60 3.24 6.47", "O 3.81 8.74 6.47", "O 5.80 6.71 6.47", "O -3.21 9.83 6.46", "O -1.54 7.91 6.46", "O 8.29 7.17 6.46", "O 3.90 1.67 6.44", "O 2.20 3.58 6.41", "O 0.20 5.64 6.41", "O 2.98 6.33 6.40", "Al 3.60 10.37 5.64", "Al -4.50 8.81 5.63", "Al 4.53 5.71 5.60", "Al -0.02 7.29 5.60", "Al 0.89 2.57 5.59", "Al 8.97 4.15 5.59", "Al 5.41 1.03 5.57", "Al 7.19 6.24 5.19", "Al 8.09 1.55 5.18", "Al -1.82 9.33 5.18", "Al 6.29 10.87 5.16", "Al -0.91 4.67 5.14", "Al 3.61 3.11 5.14", "Al 2.70 7.79 5.14"]}, "run_times": ["r²SCAN+rVV10 relaxation of the starting surface in our DFT code, with other functionals' single points (140 atoms): 652 s on 16 vCPUs (AMD EPYC).", "r²SCAN+rVV10 relaxations of a gas in our DFT code, with other functionals' single points, 3 runs (2 to 4 atoms): 85 to 1,851 s each on 8 vCPUs (AMD EPYC).", "relaxations with the treatment undone, on the learned potential PET-MAD-S (1.6): 41 s on 16 vCPUs (AMD EPYC 9755).", "HSE06 single points in our DFT code, from r²SCAN+rVV10's states (140 atoms): 32 s on one H200.", "basin hopping on the learned potentials PET-MAD-XS and PET-MAD-S (1.6), 5 runs (148 atoms): 2,497 to 3,713 s each on 16 vCPUs (AMD EPYC, Intel Xeon).", "r²SCAN+rVV10 relaxations of a coverage's candidates in our DFT code, with other functionals' single points, 3 runs (148 atoms): 773 to 4,773 s each on 16 vCPUs (AMD EPYC, Intel Xeon, Intel Xeon 6975P-C).", "relaxations with a learned potential, and not DFT, 5 runs (148 atoms): 2 to 4 s each on one shared H100.", "r²SCAN+rVV10 relaxations of the surfaces that products leave behind, in our DFT code, with other functionals' single points (145 atoms): 2,112 s on 16 vCPUs (AMD EPYC 9755).", "HSE06 single points in our DFT code, from r²SCAN+rVV10's states (148 atoms): 73 s on one H100."]}